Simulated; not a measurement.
{"material": "amorphous Si₃N₄", "defect": "Tl in place of Si", "method": "These results are calculated by density functional theory, in the hybrid HSE06 unless a key names another functional. The film is modelled by 6 periodic cells, with no surface, which were chosen from 32 for a low energy, a wide gap and few dangling bonds. First learned NEP potentials quenched them from the melt at about 20 K/ps and a chosen density, with springs against gas molecules, and the learned PET-MAD-S 1.6 annealed those. r²SCAN then aged each by keeping whichever of over 100 local disturbances lowered it, and r²SCAN+rVV10 relaxed it to zero stress. Plain r²SCAN then relaxed its atoms once more. Each site is a random Si atom of a cell. The film only relaxes about the defect, and isn't melted or annealed with it, so an impurity that was there during growth may be bonded otherwise. Our plane-wave PAW DFT code relaxed each charge at fixed volume and spin, first in r²SCAN (500 eV) from distorted starts and from the neighbouring charges' structures, and then in HSE06 (450 eV) from the best of those, at Γ. Spin–orbit coupling and zero-point motion are left out. Charged cells have Kumagai and Oba's correction, and vertical levels that of Gake et al., both in our own code, with the film's dielectric constants from perturbation theory in r²SCAN, at Γ in one to three of its cells.", "known_error": "In our tests, mostly on vacancies, H and main-group guests in oxides and nitrides, a site's thermodynamic level in HSE06 moved by 0.05 eV in VASP at the same structures (root mean square), by 0.2 in a cell four times as large, and by 0.2 with 60% more starts, which moved a mean of six sites by 0.1. Most hardly moved, and a few by 1 eV or more. Those starts moved HSE06's vertical levels by 0.4 eV, and formation energies in both HSE06 and r²SCAN by 0.2, apart from two sites in Si₃N₄. Where we compared them, HSE06's gaps of such cells lay from about 1.5 eV under measured ones (SiO₂ and AlN) to about 1 over (Nb₂O₅), so whether a level near an edge is in a real film's gap isn't settled.", "check_against_measurements": "We found no measured level of an identified defect in an amorphous nitride. In HSE06, eleven vertical levels in amorphous oxides were 0.9 eV from measured absorption, photoemission and detrapping energies (root mean square), which misses our bar of 0.6, though an absorption also has the attraction that these leave out. The error in a change was 1.2 eV, against 2.1 for predicting none. HSE06's thermodynamic levels in two silicate glasses failed against redox potentials in melts: under 80% of pairs were in order, and changes were worse than predicting none. A melt compensates each charge and these cells don't, and the errors follow the defect's charge, by about 1 eV for each unit.", "definitions": "A level is the Fermi level at which two relaxed charges are equal in energy, whatever barrier lies between them. A vertical level keeps the atoms of its first charge, and has no attraction between electron and hole. Each method's edges are its own highest filled and lowest empty levels of the same cell with nothing added. They can be tail states, and they and the film's own traps can lie on the miscoordinated atoms that a fast quench leaves. U is the level at which a charge gains an electron less that at which it loses one. It is given only at sites where every carrier is on or beside the defect, and the spin on the Tl changes in both steps with no bond between anions made or broken, so its mean needn't be the difference of the mean levels. A carrier counts as spread if under about half of it lies in a sphere of 15 atoms' volume. So small a cell can't hold a shallow, hydrogen-like state. A state with no unpaired electron is spin-restricted. Each method has its own state of each charge, which is the lowest that it found, except that one with a spread carrier has to be 0.7 eV lower to count, and one with a carrier trapped elsewhere 0.5 eV. Charges that weren't tried can be lower, as the film itself can trap further carriers. A bond is any contact within 0.45 Å of the covalent radii's sum that no third atom bridges at over 80°. Formation energies have the Fermi level at the method's own valence edge, and exchange atoms with hcp Tl and Si. They leave out what the glass itself gained, where undoing the defect shows a gain. If the Tl held all the change, its formal valence would be the charge plus 4. An atom's spin or share is that in its Voronoi cell.", "charges_tried": ["0", "−1", "−2", "−3"], "site": "1 of 6", "place_angstrom": [0.2, 1.76, 3.68], "bonds_of_the_Si_that_was_there_in_r2scan": "N at 1.74, N at 1.76, N at 1.78, N at 1.86 Å", "the_host_cells_atoms_by_number_of_bonds_in_r2scan": {"N": {"2": 2, "3": 59, "4": 3}, "Si": {"4": 47, "5": 1}}, "structure_before_relaxing_made_from_the_r2scan_host": {"lattice_angstrom": [[10.575, -0.064, 0.261], [-0.064, 10.598, 0.263], [0.263, 0.264, 11.013]], "positions_angstrom": {"N1": [5.86, 10.84, 11.1], "N2": [1.04, 10.21, 10.11], "N3": [1.37, 6.85, 0.72], "N4": [6.43, 2.37, 1.78], "N5": [6.8, 9.66, 8.43], "N6": [8.39, 6.2, 10.45], "N7": [9.11, 1.7, 3.11], "N8": [3.41, 5.21, 10.64], "N9": [2.42, 2.71, 6.55], "N10": [6.67, 8.37, 11.04], "N11": [2.14, 8.82, 8.37], "N12": [4.31, 4.57, 7.54], "N13": [10.57, 7.93, 3.21], "N14": [2.46, 6.14, 8.75], "N15": [5.8, 4.85, 0.33], "N16": [7.61, 4.13, 3.67], "N17": [10.26, 10.36, 1.89], "N18": [6.0, 1.8, 7.98], "N19": [4.03, 0.7, 6.29], "N20": [7.78, 2.88, 6.27], "N21": [1.61, 2.52, 3.01], "N22": [7.38, 2.46, 10.07], "N23": [0.66, 5.0, 5.82], "N24": [8.38, 9.47, 3.97], "N25": [6.26, 0.21, 5.34], "N26": [8.85, 6.24, 7.53], "N27": [10.48, 2.3, 5.57], "N28": [8.78, 1.52, 8.12], "N29": [8.35, 6.68, 4.36], "N30": [3.2, 0.76, 8.81], "N31": [2.04, 1.33, 0.42], "N32": [7.31, 10.53, 1.84], "N33": [10.16, 8.44, 5.83], "N34": [1.06, 0.19, 6.83], "N35": [1.49, 5.61, 3.24], "N36": [4.04, 6.52, 1.69], "N37": [0.43, 5.0, 10.42], "N38": [5.37, 7.15, 4.33], "N39": [10.44, 2.09, 10.45], "N40": [3.53, 3.65, 1.97], "N41": [6.86, 6.54, 2.11], "N42": [10.54, 3.8, 8.13], "N43": [7.3, 8.27, 6.18], "N44": [0.49, 6.99, 7.58], "N45": [6.46, 5.39, 5.93], "N46": [9.54, 5.72, 2.01], "N47": [3.12, 4.54, 4.73], "N48": [3.68, 8.89, 10.78], "N49": [2.29, 3.32, 9.22], "N50": [8.63, 10.54, 10.34], "N51": [7.07, 4.43, 8.45], "N52": [9.64, 9.11, 8.41], "N53": [4.94, 8.86, 2.1], "N54": [4.69, 2.59, 10.42], "N55": [8.99, 0.14, 5.95], "N56": [4.15, 0.78, 2.23], "N57": [5.3, 2.98, 5.49], "N58": [2.66, 7.0, 5.89], "N59": [3.76, 9.32, 4.57], "N60": [6.28, 6.78, 8.38], "N61": [2.3, 9.06, 2.24], "N62": [4.75, 8.52, 6.75], "N63": [8.3, 3.71, 0.99], "N64": [0.56, 10.64, 4.13], "Si65": [5.8, 1.62, 9.67], "Si66": [0.72, 9.53, 2.73], "Si67": [7.63, 9.87, 5.49], "Si68": [2.42, 4.09, 3.21], "Si69": [3.72, 9.75, 2.94], "Si70": [4.95, 8.96, 0.35], "Si71": [2.12, 7.3, 7.59], "Si72": [2.7, 9.78, 9.67], "Si73": [0.77, 0.85, 11.01], "Si74": [4.17, 4.9, 0.93], "Si75": [7.39, 2.81, 8.03], "Si76": [10.58, 10.13, 5.98], "Si77": [6.89, 6.89, 5.23], "Si78": [8.92, 1.62, 9.87], "Si79": [9.34, 8.07, 4.35], "Si80": [0.84, 3.38, 6.35], "Si81": [9.26, 5.02, 0.46], "Si82": [5.87, 5.29, 7.54], "Si83": [10.4, 5.42, 7.49], "Si84": [5.35, 7.23, 2.63], "Si85": [7.79, 5.95, 8.82], "Si86": [7.97, 2.89, 2.5], "Si87": [0.63, 3.56, 9.45], "Si88": [6.81, 3.87, 5.22], "Si89": [6.26, 8.34, 7.6], "Si90": [1.91, 5.74, 4.95], "Si91": [9.7, 7.76, 7.34], "Si92": [5.56, 1.5, 6.33], "Si93": [8.32, 10.19, 8.65], "Si94": [6.71, 3.36, 0.37], "Si95": [8.81, 0.06, 2.5], "Si96": [3.34, 4.7, 8.97], "Si97": [7.46, 9.94, 11.36], "Si98": [8.1, 5.7, 3.0], "Si99": [3.16, 2.06, 9.98], "Si100": [0.45, 6.52, 2.19], "Si101": [6.74, 6.39, 0.4], "Si102": [1.89, 6.0, 10.43], "Si103": [9.05, 1.78, 6.37], "Si104": [2.88, 2.01, 1.82], "Si105": [3.81, 3.69, 6.05], "Si106": [4.66, 10.0, 5.84], "Si107": [2.61, 1.06, 7.12], "Si108": [0.65, 9.73, 8.48], "Si109": [2.79, 7.73, 1.17], "Si110": [4.08, 7.78, 5.33], "Si111": [5.81, 0.81, 1.54], "Tl112": [0.2, 1.76, 3.68]}}, "gap_in_hse06_ev": 4.44, "gap_in_r2scan_ev": 3.48, "levels": [{"charges": "0/−1", "above_valence_edge_in_hse06_ev": 0.62, "below_conduction_edge_in_hse06_ev": 3.82, "above_valence_edge_in_r2scan_ev": 0.17, "notes_on_hse06": ["Here a carrier lies mainly on the film's atoms beyond the defect's first neighbours at charge 0, in a trap that the film has anyway or that the defect made."]}, {"charges": "−1/−2", "above_valence_edge_in_hse06_ev": 3.75, "below_conduction_edge_in_hse06_ev": 0.69, "above_valence_edge_in_r2scan_ev": 2.85}, {"charges": "−2/−3", "above_valence_edge_in_hse06_ev": 3.18, "below_conduction_edge_in_hse06_ev": 1.26, "above_valence_edge_in_r2scan_ev": 2.42}, {"charges": "−1/−3", "above_valence_edge_in_hse06_ev": 3.46, "below_conduction_edge_in_hse06_ev": 0.97, "above_valence_edge_in_r2scan_ev": 2.64}], "vertical_levels": [{"from_charge": "−1", "to_charge": "−2", "above_valence_edge_in_hse06_ev": 4.88, "below_conduction_edge_in_hse06_ev": -0.44, "notes_on_hse06": ["Here it lies within the conduction band."]}, {"from_charge": "−2", "to_charge": "−1", "above_valence_edge_in_hse06_ev": 2.21, "below_conduction_edge_in_hse06_ev": 2.23}, {"from_charge": "−2", "to_charge": "−3", "above_valence_edge_in_hse06_ev": 4.57, "below_conduction_edge_in_hse06_ev": -0.13, "notes_on_hse06": ["Here it lies within the conduction band."]}, {"from_charge": "−3", "to_charge": "−2", "above_valence_edge_in_hse06_ev": 2.18, "below_conduction_edge_in_hse06_ev": 2.26}], "u_by_charge_in_hse06_ev": {"−2": -0.57}, "states_in_hse06": [{"charge": "0", "unpaired_electrons": 1, "carriers": "some trapped elsewhere in the film", "lowest_of_the_charges_tried_at_fermi_levels": "below 0.62 eV", "formation_energy_in_r2scan_ev": 5.76, "bonds_of_the_added_Tl": "N at 2.02, N at 2.12, N at 2.17, N at 2.28 Å", "atoms_with_most_spin": [{"atom": "N14", "spin": 0.45, "from_the_added_atom_angstrom": 7.2, "bonds": "Si at 1.76, Si at 1.76, Si at 1.78 Å"}, {"atom": "N8", "spin": 0.38, "from_the_added_atom_angstrom": 5.8, "bonds": "Si at 1.71, Si at 1.75, Si at 1.75 Å"}], "unpaired_electrons_tried_in_either_method": [1], "starts": {"HSE06": 3, "r²SCAN": 8}, "largest_force_ev_per_angstrom": 0.04, "relaxed_positions_of_atoms_that_moved_over_0.15_angstrom": {"N4": [6.3, 2.39, 1.63], "N7": [8.68, 1.63, 3.03], "N15": [5.8, 4.93, 0.19], "N21": [1.97, 2.6, 3.02], "N27": [10.45, 2.33, 5.83], "N40": [3.68, 3.76, 1.87], "N64": [0.71, 10.45, 4.19], "Si68": [2.62, 4.17, 3.19], "Si86": [7.75, 2.9, 2.44], "Si104": [3.02, 2.06, 1.77], "Tl112": [0.1, 1.98, 3.44]}}, {"charge": "−1", "unpaired_electrons": 0, "lowest_of_the_charges_tried_at_fermi_levels": "above 0.62 eV and below 3.46 eV", "formation_energy_in_r2scan_ev": 5.93, "correction_included_in_hse06_ev": 0.05, "bonds_of_the_added_Tl": "N at 2.02, N at 2.12, N at 2.18, N at 2.29 Å", "unpaired_electrons_tried_in_either_method": [0], "starts": {"HSE06": 1, "r²SCAN": 8}, "largest_force_ev_per_angstrom": 0.019, "relaxed_positions_of_atoms_that_moved_over_0.15_angstrom": {"N4": [6.31, 2.37, 1.64], "N7": [8.69, 1.62, 3.03], "N21": [1.98, 2.6, 3.02], "N27": [10.45, 2.35, 5.83], "N40": [3.76, 3.72, 1.96], "N64": [0.71, 10.45, 4.17], "Si68": [2.64, 4.16, 3.21], "Si86": [7.76, 2.89, 2.44], "Si104": [3.04, 2.07, 1.78], "Tl112": [0.1, 1.98, 3.45]}}, {"charge": "−2", "unpaired_electrons": 1, "carriers": "on or beside the defect", "formation_energy_in_r2scan_ev": 8.79, "correction_included_in_hse06_ev": 0.51, "bonds_of_the_added_Tl": "N at 2.15, N at 2.28, N at 2.30 Å", "atoms_with_most_spin": [{"atom": "Tl112", "spin": 0.38}, {"atom": "N21", "spin": 0.22, "from_the_added_atom_angstrom": 2.2, "bonds": "Si at 1.71, Si at 1.71, Tl at 2.15 Å"}, {"atom": "N7", "spin": 0.21, "from_the_added_atom_angstrom": 2.3, "bonds": "Si at 1.67, Si at 1.69, Tl at 2.30 Å"}], "other_minima": [{"uncorrected_energy_over_this_in_hse06_ev": -0.29, "unpaired_electrons": 1, "carriers": "some trapped elsewhere in the film"}], "unpaired_electrons_tried_in_either_method": [1], "starts": {"HSE06": 2, "r²SCAN": 16}, "largest_force_ev_per_angstrom": 0.018, "relaxed_positions_of_atoms_that_moved_over_0.15_angstrom": {"N4": [6.27, 2.38, 1.6], "N7": [8.47, 1.56, 3.13], "N16": [7.46, 4.14, 3.62], "N21": [2.18, 2.47, 3.25], "N27": [10.48, 2.31, 5.81], "N32": [7.25, 10.42, 1.73], "N40": [3.74, 3.73, 1.94], "N47": [3.25, 4.64, 4.8], "N64": [0.68, 10.5, 4.15], "Si68": [2.7, 4.1, 3.25], "Si86": [7.7, 2.87, 2.44], "Si104": [3.07, 2.05, 1.86], "Tl112": [0.02, 2.41, 3.28]}}, {"charge": "−3", "unpaired_electrons": 0, "carriers": "on or beside the defect", "lowest_of_the_charges_tried_at_fermi_levels": "above 3.46 eV", "formation_energy_in_r2scan_ev": 11.21, "correction_included_in_hse06_ev": 1.35, "bonds_of_the_added_Tl": "N at 2.32, N at 2.45, N at 2.53 Å", "unpaired_electrons_tried_in_either_method": [0, 2], "starts": {"HSE06": 1, "r²SCAN": 29}, "largest_force_ev_per_angstrom": 0.021, "relaxed_positions_of_atoms_that_moved_over_0.15_angstrom": {"N4": [6.27, 2.38, 1.58], "N7": [8.37, 1.54, 3.21], "N15": [5.79, 4.92, 0.19], "N16": [7.41, 4.16, 3.6], "N21": [2.14, 2.47, 3.27], "N27": [10.49, 2.29, 5.76], "N32": [7.28, 10.41, 1.71], "N40": [3.77, 3.72, 1.95], "N47": [3.25, 4.65, 4.81], "N64": [0.78, 10.41, 4.21], "Si68": [2.71, 4.06, 3.27], "Si86": [7.69, 2.85, 2.46], "Si93": [8.37, 10.26, 8.47], "Si97": [7.45, 9.93, 11.19], "Si104": [3.05, 2.04, 1.92], "Tl112": [-0.11, 3.0, 3.14]}}]}